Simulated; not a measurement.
{"formula": "CsRb2Ge2Br7", "space_group": "C2/m", "property": "electric field gradients and quadrupole couplings", "method": {"name": "r²SCAN+rVV10", "program": "dft", "known_error": "In our tests on 74 crystals, 83 quadrupole couplings of various elements lay typically 10% from the measured ones, and within 25% four times in five, though small ones can be far off."}, "notes": ["The gradients are for atoms at rest. Vzz is the tensor's principal value of largest size. A coupling is the size of eQVzz/h, for the isotope's tabulated quadrupole moment Q (Stone, IAEA, INDC(NDS)-0833, 2021). A site's number counts its element's sites in the structure's order.", "The remaining notes are on the crystal's structure and ground state.", "The gap of a halide in r²SCAN+rVV10 is typically 25 to 35% too narrow, by our tests."], "caution": "Some of these results are doubtful; see the notes after them.", "structure": {"cell": {"a": 7.79, "b": 7.73, "c": 14.481, "beta": 105.14}, "sites": [["Cs", "2a", 0, 0, 0], ["Rb", "4i", 0.1745, 0, 0.3609], ["Ge", "4i", 0.3883, 0, 0.7967], ["Br", "2b", 0, 0.5, 0], ["Br", "4i", 0.2995, 0, 0.6021], ["Br", "8j", 0.1625, 0.2448, 0.8022]], "relaxed_in": "r²SCAN+rVV10", "starting_structure": "a calculated one from the Alexandria database"}, "values": {"sites": {"Cs": {"Vzz_1e21_V_per_m2": 1.87, "asymmetry": 0.2, "isotope": "133Cs", "quadrupole_coupling_size_MHz": 0.155, "highest_NQR_line_MHz": 0.033}, "Rb": {"Vzz_1e21_V_per_m2": -1.48, "asymmetry": 0.09, "isotope": "87Rb", "quadrupole_coupling_size_MHz": 4.79, "highest_NQR_line_MHz": 2.4}, "Ge": {"Vzz_1e21_V_per_m2": -1.46, "asymmetry": 0.95, "isotope": "73Ge", "quadrupole_coupling_size_MHz": 6.94, "highest_NQR_line_MHz": 1.07}, "Br1": {"Vzz_1e21_V_per_m2": 23.6, "asymmetry": 0.0, "Vzz_axis": "towards a neighbouring Ge", "isotope": "79Br", "quadrupole_coupling_size_MHz": 176, "highest_NQR_line_MHz": 88.0}, "Br2": {"Vzz_1e21_V_per_m2": 17.5, "asymmetry": 0.01, "Vzz_axis": "towards a neighbouring Ge", "isotope": "79Br", "quadrupole_coupling_size_MHz": 130, "highest_NQR_line_MHz": 65.2}, "Br3": {"Vzz_1e21_V_per_m2": 28.8, "asymmetry": 0.09, "Vzz_axis": "towards a neighbouring Ge", "isotope": "79Br", "quadrupole_coupling_size_MHz": 215, "highest_NQR_line_MHz": 108}}}, "ground_state": {"method": "r²SCAN+rVV10", "program": "dft", "energy_above_hull_meV_per_atom": 15, "magnetic_order": "none"}, "notes_on_the_results": {"notes": ["By Löwdin's projections, Br1's p orbital along the axis of Vzz holds 1.63 electrons, and the two across it 1.87 each on average; Br2's p orbital along the axis of Vzz holds 1.71 electrons, and the two across it 1.94 each on average; Br3's p orbital along the axis of Vzz holds 1.57 electrons, and the two across it 1.90 each on average. These counts move charge from anions to cations, so they compare only between sites with like neighbours, and to about 0.03 electron. In our tests such counts followed large changes of a gradient, but not always those of about 10%.", "Where the asymmetry is near 1, Vzz's sign and axis say little."]}, "run_times": {"this_property": ["r²SCAN+rVV10 single point with electric field gradients (12 atoms, 98 k-points): 12 s on 16 vCPUs (Intel Xeon).", "r²SCAN+rVV10 single point (12 atoms, 98 k-points): 11 s on 16 vCPUs (Intel Xeon).", "Together these used 6.1 vCPU-minutes."]}}